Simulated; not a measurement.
{"formula": "MgMnGa4Se8", "space_group": "C2", "property": "lattice thermal conductivity", "of": {"temperature_K": 600}, "method": {"name": "the phonons' Boltzmann equation with three-phonon, four-phonon and isotope scattering but none by spins, and wave-like tunnelling between branches, on forces from r²SCAN+rVV10", "program": "The DFT code, phono3py 4.13 and FourPhonon 1.3, with our own scripts for the force constants", "known_error": "In our test of r²SCAN near 300 K on 44 crystals that are bonded in three dimensions, it lay typically 13% above single crystals' measured values and 50% above polycrystals', and one in ten was off by a factor of 2. None of those was a metal or a magnet, or held hydrogen."}, "notes": ["The crystal is taken as perfectly ordered, and any mixing of its elements on one kind of site, as in a solid solution, would usually lower the conductivity, and greatly if their masses differ widely.", "The conductivity is a mean over directions, for the perfect lattice as it is at 0 K, whether or not that survives to this temperature.", "The force constants were fitted to the forces in 70 randomly displaced supercells, with Born charges found by perturbation theory with PBEsol+U, on the crystal as relaxed in that, with a U of 3.9 eV on Mn.", "The strongest bonds set the cubic forces' share, which says little of a loosely held atom.", "The carriers' medians are weighted by the heat that each mode carries, and that of the free path needn't be the product of the other two. These medians follow whichever modes still carry the heat, so more scattering can raise them.", "Branches are counted from the lowest at each wavevector.", "The phonons' mesh has 490 wavevectors, and a listed mode's share of the heat is that of all its equivalent wavevectors together. The modes nearest Γ also stand for the longer waves that the mesh misses, so their shares, and those of the lowest frequencies, depend on the mesh. The four-phonon rates are sampled at random, so the lifetime and share of a mode that is scattered mostly that way can be far off.", "Tunnelling between branches is in the conductivity, and is left out of the shares of the heat and of the medians.", "An element's sites are numbered in the order in which the structure lists them.", "The heat capacity and the diffusivity too are the vibrations' alone.", "Wavevectors q are in the reciprocal axes of the conventional cell.", "The remaining notes are on the crystal's structure and ground state.", "Without a U, the gap in r²SCAN+rVV10 of a compound with moments on an open d shell can be several times too narrow.", "r²SCAN+rVV10 can choose the wrong magnetic order, or give one to a crystal that really has none."], "values": {"conductivity_W_per_m_K": 2.8, "conductivity_by_axis_W_per_m_K": {"a": 2.5, "b": 3.6, "c": 2.4}, "isotopically_pure_conductivity_W_per_m_K": 2.8, "conductivity_in_100_nm_grains_W_per_m_K": 1.9, "conductivity_by_axis_within_one_100_nm_grain_W_per_m_K": {"a": 1.6, "b": 2.4, "c": 1.6}, "frequency_below_which_heat_is_carried_in_100_nm_grains_cm-1": {"50%": 41, "90%": 88}, "percent_of_heat_by_the_lowest_three_branches_in_100_nm_grains": 69, "lattice_thermal_diffusivity_mm2_per_s": 1.7, "isochoric_heat_capacity_MJ_per_m3_K": 1.64, "heat_carriers": {"median_free_path_nm": 41, "median_speed_km_per_s": 2.1, "median_lifetime_ps": 19, "percent_of_heat_capacity_that_carries_half_the_heat": 0.92}, "frequency_below_which_heat_is_carried_cm-1": {"50%": 35, "90%": 71}, "percent_of_heat_by_frequency_cm-1": {"0 to 20": 17, "20 to 30": 22, "30 to 40": 19, "40 to 50": 17, "50 to 60": 10, "60 to 70": 4, "70 to 80": 2, "80 to 90": 2, "90 to 100": 2, "over 100": 4}, "percent_of_heat_by_branch": {"1": 29, "2": 27, "3": 22, "4": 7, "5": 3, "6": 2, "7 to 42": 11}, "modes_that_carry_the_most_heat": [{"branch": 3, "at": "q = (0, 1/5, 0)", "equivalent_wavevectors": 2, "frequency_cm-1": 22, "speed_km_per_s": 3.5, "lifetime_ps": 57, "percent_of_heat": 2.5}, {"branch": 3, "at": "q = (1/7, 0, 0)", "equivalent_wavevectors": 2, "frequency_cm-1": 22, "speed_km_per_s": 3.5, "lifetime_ps": 57, "percent_of_heat": 2.3}, {"branch": 3, "at": "q = (0, 0, 1/7)", "equivalent_wavevectors": 2, "frequency_cm-1": 21, "speed_km_per_s": 3.5, "lifetime_ps": 55, "percent_of_heat": 2.2}, {"branch": 3, "at": "q = (1/7, 1/5, 0)", "equivalent_wavevectors": 4, "frequency_cm-1": 36, "speed_km_per_s": 3.9, "lifetime_ps": 20, "percent_of_heat": 1.7}, {"branch": 3, "at": "q = (0, 1/5, 1/7)", "equivalent_wavevectors": 4, "frequency_cm-1": 35, "speed_km_per_s": 3.9, "lifetime_ps": 20, "percent_of_heat": 1.7}, {"branch": 2, "at": "q = (0, 1/5, 0)", "equivalent_wavevectors": 2, "frequency_cm-1": 16, "speed_km_per_s": 2.5, "lifetime_ps": 71, "percent_of_heat": 1.6}, {"branch": 2, "at": "q = (1/7, 1/5, 0)", "equivalent_wavevectors": 4, "frequency_cm-1": 19, "speed_km_per_s": 2.2, "lifetime_ps": 54, "percent_of_heat": 1.6}, {"branch": 2, "at": "q = (0, 1/5, 1/7)", "equivalent_wavevectors": 4, "frequency_cm-1": 19, "speed_km_per_s": 2.2, "lifetime_ps": 54, "percent_of_heat": 1.6}], "heat_capacity_weighted_anharmonic_linewidth_percent_of_frequency": 2.0, "cubic_forces_at_classical_thermal_displacements_percent_of_harmonic": 26, "four_phonon_percent_of_heat_carrying_phonons_scattering": 15, "tunnelling_percent_of_conductivity": 5}, "structure": {"cell": {"a": 8.037, "b": 10.772, "c": 8.038, "beta": 90}, "sites": [["Mg", "2a", 0, 0, 0], ["Mn", "2b", 0, 0.499, 0.5], ["Ga", "2a", 0, 0.4986, 0], ["Ga", "2b", 0, 1.0004, 0.5], ["Ga", "4c", 0.2504, 0.7496, 0.2517], ["Se", "4c", 0.0088, 0.1361, 0.2621], ["Se", "4c", 0.0072, 0.6333, 0.7592], ["Se", "4c", 0.2387, 0.3631, 0.0074], ["Se", "4c", 0.2401, 0.8657, 0.5088]], "relaxed_in": "r²SCAN+rVV10", "starting_structure": "a guess, made by putting other elements into another crystal's structure, and relaxing or resizing it with learned potentials"}, "ground_state": {"method": "r²SCAN+rVV10", "program": "dft", "energy_above_hull_meV_per_atom": 0, "magnetic_order": "antiferromagnetic"}, "notes_on_the_results": {"notes": ["The forces are those of the antiferromagnetic state that was calculated, at 0 K. Its spins then have less symmetry than the crystal, so the fit averages the force constants over their domains, and misses the harmonic forces by 0.7%. Heat that the spins carry is left out, and so is their scattering of phonons. That scattering would lower the lattice's part, above all where the spins are disordered. In our test at 300 K, MnF₂, MnO and MnTe, and NiO and Fe₂O₃ with a U, came out at 0.7 to 1.4 times their measured conductivities, but Cr₂O₃ at 3.4 times.", "The conductivity would be 18% higher without four-phonon scattering, and unchanged in the relaxation-time approximation.", "Our own correction for the longest sound waves, which phono3py's mesh samples poorly, gives 13% of the conductivity.", "The grains' walls are taken to scatter every phonon. The conductivity in grains includes 0.15 W/(m K) of tunnelling, which was calculated again with the walls' scattering added to the modes' widths. The values by axis within one grain include tunnelling.", "Tunnelling isn't calculated again for the mean values without four-phonon scattering and with one isotope of each element, but is held at 0.15 W/(m K).", "By the fitted force constants, the lowest optical mode at Γ is 45 cm⁻¹, with 58% of its kinetic energy on Se (22% on Se1 and 20% on Se2) and 32% on Ga (20% on Ga3); and the lowest mode of the waves that double the cell, at q = (0, 0, 1/2), is 34 cm⁻¹, moving the atoms mostly along a, with 60% of its kinetic energy on Se (27% on Se4 and 17% on Se1) and 30% on Ga (16% on Ga3 and 13% on Ga2). Under 40 cm⁻¹ the fit can be off by tens of cm⁻¹, and can hide a weak instability. A mode can be low because its atoms are heavy, so these shares needn't show which atom is held most loosely.", "A separate calculation of its harmonic spectrum, by frozen waves, found no imaginary mode at its own wavevectors."]}, "run_times": {"this_property": ["Drawing of randomly displaced supercells: 3 s on 4 vCPUs (Intel Xeon).", "r²SCAN+rVV10 single point, 74 runs (spin-polarised): from 35 s (84 atoms, 4 k-points) to 5.2 min (140 atoms, 3 k-points) on 16 vCPUs, summing to 2.0 h.", "PBEsol+U single point, 2 runs (28 atoms, spin-polarised): 20 s (16 k-points) and 49 s (60 k-points) on 16 vCPUs (AMD EPYC).", "PBEsol+U relaxation (28 atoms, 16 k-points, spin-polarised, 5 steps): 33 s on 16 vCPUs (AMD EPYC).", "PBEsol+U single point with band energies, 5 runs (28 atoms, 60 k-points, spin-polarised): from 56 s (bands at 8 k-points) to 2.6 min (bands at 85 k-points) on 16 vCPUs (AMD EPYC), summing to 7.2 min.", "PBEsol+U DFPT permittivity and Born charges with their ground state (28 atoms, 24 k-points, further k-points of its own for the field's response, spin-polarised): 9.0 min on 16 vCPUs (AMD EPYC).", "phono3py and FourPhonon, phonon Boltzmann transport with three-phonon scattering and randomly sampled four-phonon processes, after a fit of force constants to given forces (14 atoms, 490 three-phonon q-points): 8.8 min on 16 vCPUs (Intel Xeon).", "Together these used 40 vCPU-hours."]}}